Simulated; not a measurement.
{"formula": "TiGeTe6", "space_group": "C2/m", "property": "surface energy and band edges", "of": {"face": "(1 0 0)", "termination": "2 Te, with 2 Te at 0.54 Å and Te at 0.93 Å beneath it as cut"}, "method": {"name": "r²SCAN+rVV10 on a slab, with HSE06 for the band edges that are marked so", "program": "dft", "known_error": "In our tests on ten faces, ionisation energies were on average 0.4 eV off in HSE06 and 0.8 in r²SCAN, and up to 1.1 and 1.7 too low (MgO), and seven faces' affinities 0.3 and 0.4 eV off on average, and up to 0.9 and 1.2; the surface energy is untested."}, "notes": ["Layers, chains or molecules can stay where the learned potential left them, with forces under the limit, so the outer atoms' moves are unsure.", "The cut breaks no bond between nearest neighbours.", "The slab is bare and stoichiometric. A learned potential (PET-OMat) chose its cut and starting positions, from which r²SCAN+rVV10 relaxed it, with its middle held. A reconstruction may have been missed.", "The values leave out spin–orbit coupling."], "caution": "The crystal's structure or ground state is in some doubt; see the notes after the results.", "structure": {"cell": {"a": 14.289, "b": 3.916, "c": 17.631, "beta": 104.96}, "sites": [["Ti", "4i", 0.2357, 0, 0.2598], ["Ge", "4i", 0.2203, 0, 0.4066], ["Te", "4i", 0.0893, 0, 0.1163], ["Te", "4i", 0.1281, 0, 0.6545], ["Te", "4i", 0.1831, 0, 0.8202], ["Te", "4i", 0.3456, 0, 0.9812], ["Te", "4i", 0.3746, 0, 0.5361], ["Te", "4i", 0.4149, 0, 0.7459]], "relaxed_in": "r²SCAN+rVV10", "starting_structure": "a calculated one from the Materials Project", "slab": {"atoms": 48, "thickness_A": 20.7, "surface_cell": {"a": 3.92, "b": 17.63, "gamma": 90.0}}}, "values": {"surface_energy_J_per_m2": 0.18, "ionisation_energy_eV": 4.91, "electron_affinity_eV": 4.53, "ionisation_energy_hse06_eV": 4.95, "electron_affinity_hse06_eV": 4.39, "gap_at_face_eV": 0.38, "tensile_surface_stress_averaged_over_directions_N_per_m": 0.0, "outer_atoms_move_out_from_slab_middle_A": {"Te": 0.02}}, "ground_state": {"method": "r²SCAN+rVV10", "program": "dft", "energy_above_hull_meV_per_atom": 0, "magnetic_order": "none"}, "notes_on_the_results": {"notes": ["The remaining notes are on the crystal's structure and ground state.", "In r²SCAN+rVV10, a gap as narrow as this crystal's is often half the real one, or less."]}, "run_times": {"this_property": ["The learned potential PET-OMat, first guess at the structure, which DFT may not use (16 atoms): 12 s on 4 vCPUs (AMD EPYC).", "The learned potential PET-OMat, screening and relaxations of candidate slabs, 3 runs (at most 128 atoms): from 84 s (1 face) to 7.8 min (15 faces) on 16 vCPUs (AMD EPYC), summing to 11 min.", "r²SCAN+rVV10 relaxation in a fixed cell, 6 runs (cell with vacuum): from 57 s (48 atoms, 12 k-points, 2 steps) to 2.8 min (80 atoms, 6 k-points, 8 steps) on 16 vCPUs (AMD EPYC), summing to 8.9 min.", "r²SCAN+rVV10 single point, 12 runs: from 11 s (32 atoms, 5 k-points, cell with vacuum) to 80 s (80 atoms, 8 k-points, cell with vacuum) on 16 vCPUs (AMD EPYC), summing to 6.4 min.", "r²SCAN+rVV10 single point with band energies, 4 runs: from 9 s (16 atoms, 48 k-points, bands at 1 k-point) to 3.6 min (80 atoms, 8 k-points, bands at 16 k-points, cell with vacuum) on 16 vCPUs (AMD EPYC), summing to 7.2 min.", "r²SCAN+rVV10 single point with band energies (16 atoms, 40 k-points, bands at 1 k-point): 25 s on 4 vCPUs (AMD EPYC).", "HSE06 single point with band energies (16 atoms, 40 k-points, bands at 9 k-points): 46 s on 32 vCPUs (AMD EPYC).", "HSE06 single point (16 atoms, 40 k-points): 4.5 min on 32 vCPUs (AMD EPYC).", "HSE06 single point, 3 runs (5 k-points, cell with vacuum): from 77 s (32 atoms) to 5.1 min (48 atoms) on 16 vCPUs (AMD EPYC), summing to 7.9 min.", "Together these used 14 vCPU-hours.", "These runs were for 3 cuts of its faces together."]}}